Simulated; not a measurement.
{"formula": "Hg3NpSe2Cl6", "space_group": "C2/m", "property": "magnetic ground state among collinear orders", "method": {"name": "r²SCAN+U (U = 1 eV on Np)", "program": "dft", "known_error": "Our tests don't give its error for the magnetic order of a compound of Np or Pu, and it can choose the wrong order, or give one to a crystal that really has none."}, "notes": ["The moments are spins alone, and a site's is that within a sphere whose radius is about 0.4 of its atom's shortest bond.", "The values with spin–orbit coupling rest on a further run, with no atom moved and the spins started along c. All the others leave it out. A small change in an actinide's spin doesn't show that the coupling matters little.", "The moments on neptunium are the spins alone, without the orbital moment, which opposes the spin and is usually as large or larger. The real moments on neptunium, and their order, may be quite different, or they may vanish."], "caution": "Some of these results are doubtful; see the notes after them.", "values": {"magnetic_order": "ferromagnetic", "kind_of_order_is_decided_in_this_method": false, "net_moment_μB_per_formula_unit": 3.0, "magnetisation_T": 0.098, "site_moments_μB": {"Np": 2.87}, "with_spin_orbit": {"sizes_of_spin_moments_μB": {"Np": 2.72}, "net_spin_moment_μB_per_formula_unit": 2.87}, "without_it_on_the_same_k_points": {"sizes_of_spin_moments_μB": {"Np": 2.87}, "net_spin_moment_μB_per_formula_unit": 3.0}}, "structure": {"cell": {"a": 15.391, "b": 7.616, "c": 6.664, "beta": 114.43}, "sites": [["Hg", "2a", 0, 0, 0], ["Hg", "4e", 0.25, 0.25, 0], ["Np", "2d", 0, 0.5, 0.5], ["Se", "4i", 0.1806, 0, 0.1414], ["Cl", "4i", 0.408, 0, 0.0651], ["Cl", "8j", 0.1125, 0.2524, 0.4801]], "relaxed_in": "r²SCAN+U (U = 1 eV on Np)", "starting_structure": "a calculated one from the Alexandria database"}, "ground_state": {"method": "r²SCAN+U", "program": "dft", "energy_above_hull_meV_per_atom": 45}, "notes_on_the_results": {"notes": ["The lowest orders that were compared lie within 1 meV per magnetic atom of each other, so in this method the crystal would order only below about 10 K, if at all, unless other pairs of spins couple more strongly.", "The magnetic order is undecided, since the lowest states are too close to rank with confidence. One of them has opposed spins and no net moment, and the values are for another.", "This is the lowest state found from seven collinear starts. With the full k-points, and relaxed only where that promised a gain, the best other state, in which the share of Np–Np pairs that are opposed is none at 6.66 Å, all at 7.62 Å and half at 8.59 Å, lies within 0.1 meV per Np of it. The gap depends on the order: in r²SCAN+U and on the same k-points, another state, with opposed spins and no net moment, has a gap that is 0.05 eV wider.", "The electrons with a U may settle in several states, and this is the lowest that a search found in this cell."]}}